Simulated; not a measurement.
{"formula": "BaSb2O6", "space_group": "P-31m", "property": "effective masses", "method": {"name": "r²SCAN without spin–orbit coupling or phonons, as the bare bands' conductivity masses, averaged over each edge's carriers at 300 K", "program": "The DFT code and BoltzTraP2 26.3.1"}, "notes": ["A carrier's mass is the harmonic mean over directions.", "The distance to the next band is the least at one k-point, among the states within 0.1 eV of the edge.", "Coordinates of k are in the reciprocal axes of the conventional cell.", "The remaining notes are on the crystal's structure and ground state.", "The gap in r²SCAN is typically 20 to 30% too narrow, by our tests."], "caution": "Some of these results are doubtful; see the notes after them.", "values": {"electron_mass_mₑ": 0.45, "electron_masses_by_direction_mₑ": {"in the ab plane": 0.4, "along c": 0.61}, "electron_density_of_states_mass_mₑ": 0.45, "effective_density_of_conduction_states_at_300_K_per_cm3": 7.5e+18, "conduction_bottom_at": "Γ", "distance_to_the_next_conduction_band_eV": 2.71, "hole_mass_mₑ": 4.3, "hole_masses_by_direction_mₑ": {"in the ab plane": 5.1, "along c": 3.2}, "hole_density_of_states_mass_mₑ": 16, "effective_density_of_valence_states_at_300_K_per_cm3": 1.5e+21, "valence_top_at": "near k = (0.31, −0.15, 0.17)", "distance_to_the_next_valence_band_eV": 0.01}, "structure": {"cell": {"a": 5.323, "c": 5.807}, "sites": [["Ba", "1a", 0, 0, 0], ["Sb", "2d", "1/3", "2/3", 0.5], ["O", "6k", 0.3851, 0, 0.6928]], "relaxed_in": "r²SCAN", "starting_structure": "a measured one from the Crystallography Open Database"}, "ground_state": {"method": "r²SCAN", "program": "dft", "energy_above_hull_meV_per_atom": 0, "magnetic_order": "none"}, "notes_on_the_results": {"notes": ["The remaining notes are on the crystal's structure and ground state.", "Learned potentials relaxed some other structures of this formula and put them higher, and DFT didn't calculate them, so one may still be lower."], "on_the_method": {"known_error": "We have no test on bands as narrow as its holes', whose masses depend strongly on the functional, and whose real carriers often hop as small polarons, while in our tests the electrons' masses of 12 semiconductors were 8% off HSE06's."}}, "run_times": {"this_property": ["r²SCAN single point with band energies, 2 runs (9 atoms, 81 k-points): 4 s (bands at 1 k-point) and 5 s (bands at 55 k-points) on 4 vCPUs (AMD EPYC).", "r²SCAN single point with band energies, 4 runs (9 atoms, 81 k-points): from 5 s (bands at 260 k-points) to 8 s (bands at 276 k-points) on 16 vCPUs, summing to 23 s.", "BoltzTraP2, band interpolation and Boltzmann transport (9 atoms, 6 bands, 551 irreducible k-points): 10 s on 4 vCPUs (AMD EPYC).", "Together these used 7.4 vCPU-minutes."]}}